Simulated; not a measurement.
{"material": "amorphous Ta₈₄Sc₁₀Mg₆ oxide", "family": "amorphous high-κ oxides", "design": {"base": "Ta", "second": "Sc", "second_percent": 10, "third": "Mg", "third_percent": 6, "fourth": null, "fourth_percent": 0, "nitrogen": 0}, "nominal_atomic_percent": {"Mg": 1.81, "O": 69.79, "Sc": 3.02, "Ta": 25.38}, "method": "One cell of this glass, which learned potentials quenched from the melt and DFT then relaxed. One cell's values scatter about the glass's. Springs kept the hot anions from pairing. So fast a quench leaves more disorder than a real glass has, and the composition may really crystallise or unmix. VASP then calculated the cells in r²SCAN+rVV10 at one k-point, without spin. A cell counts as relaxed if no force is over 0.15 eV/Å. A learned potential proposes how the ions follow a strain or a field, and directions in which it slides are pinned. That can leave one cell's modulus a fifth too high. The moduli are Voigt's averages, an upper bound. Neighbours are counted within 1.32 times the cation's usual distance to its three nearest anions, and their means are over the cations. The mean bond length averages each kind of bond's median. The formation energy is from the elements' crystals and molecules, whose runs had their own cutoff and k-meshes, with no correction. The electrons' responses are plain r²SCAN's. The spectrum is of independent electrons on a finer mesh, with the empty bands raised by HSE06's shift. Tauc's line is fitted where α is 30,000 to 200,000 per cm, and no gap is given where it ends well below the cells' lowest transitions. The index is at 633 nm, from ε∞ in a finite field, with that spectrum's dispersion.", "check_against_measurements": {"summary": "Against measurements on dense films and bulk glasses of oxides and oxynitrides, this method's mean error, and its root-mean-square error in a change, were: density 1% low and 5% (45 cases); Young's modulus 18% low and 21% (29 cases); index 1% high and 3% (34 cases); dielectric constant κ 3% low and 37% (76 cases); Tauc gap 13% low and 23% (31 cases, and 1 with no value). Over amorphous materials of all sorts, they were 1% high and 2% for 50 bond lengths, and 1% high and 13% for 53 coordination numbers. No formation energy or thermal conductivity was compared.", "properties": {"density": {"bar": "met", "least_change_taken_as_resolved": "12%"}, "Young's modulus": {"bar": "missed, with an error in a change of 21% (23% among films), against a bar of 11% and 64% for predicting no change", "least_change_taken_as_resolved": "26%"}, "refractive index": {"bar": "missed, with an error in a change of 4.1% among films, against a bar of 3.5% and 19% for predicting no change", "least_change_taken_as_resolved": "7%"}, "dielectric constant κ": {"bar": "missed, with an error in a change of 37% (45% among films), against a bar of 15% and 90% for predicting no change", "least_change_taken_as_resolved": "57%"}, "Tauc gap": {"bar": "missed, with an error in a change of 23%, against a bar of 9% and 39% for predicting no change", "least_change_taken_as_resolved": "26%"}, "mean bond length": {"bar": "missed, with an error in a change of 2.7% among films, against a bar of 2% and 22% for predicting no change", "least_change_taken_as_resolved": "4%"}, "mean coordination number": {"bar": "missed, with an error in a change of 13% (15% among films), against a bar of 10% and 69% for predicting no change", "least_change_taken_as_resolved": "17%"}}}, "atoms_in_the_cell": {"Mg": 1, "O": 68, "Sc": 3, "Ta": 25}, "density_g_per_cm3": 7.493, "youngs_modulus_gpa": 103.429, "mean_coordination": 5.828, "mean_bond_length_angstrom": 1.995, "formation_energy_ev_per_atom": -3.077, "static_dielectric_constant": 19.249, "refractive_index": 2.116, "tauc_gap_ev": 4.644, "bulk_modulus_gpa": 75.032, "shear_modulus_gpa": 40.712, "electronic_dielectric_constant": 4.296, "hse06_gap_between_levels_at_gamma_ev": 4.704, "failures": [], "structure_from_the_learned_potential": {"cubic_cell_side_angstrom": 11.013, "positions_angstrom": {"Mg": [[4.95, 8.877, 5.28]], "O": [[2.406, 5.429, 5.13], [6.294, 2.246, 4.839], [6.023, 10.415, 1.695], [1.161, 9.933, 7.073], [7.328, 9.49, 10.418], [0.75, 3.388, 10.826], [0.274, 4.372, 3.623], [2.515, 9.363, 2.274], [0.58, 1.593, 7.112], [1.012, 7.513, 6.423], [8.716, 6.833, 2.852], [7.065, 4.378, 7.934], [5.505, 0.159, 9.91], [3.505, 7.108, 0.591], [10.249, 2.177, 4.69], [2.937, 1.217, 8.772], [8.452, 0.582, 2.97], [2.355, 1.121, 0.62], [7.826, 1.041, 0.194], [2.147, 3.878, 1.976], [3.021, 9.118, 5.14], [5.446, 7.654, 3.857], [0.946, 10.483, 9.958], [4.576, 3.16, 6.969], [0.383, 6.194, 1.529], [9.257, 3.349, 6.636], [6.052, 5.134, 5.541], [0.351, 10.673, 4.489], [9.553, 4.583, 1.037], [5.102, 5.478, 9.232], [6.49, 5.698, 3.013], [3.134, 6.49, 2.914], [8.653, 6.491, 8.203], [5.046, 8.175, 9.615], [9.905, 4.182, 9.209], [4.306, 3.009, 10.126], [8.889, 0.181, 5.847], [8.124, 6.279, 10.663], [1.241, 8.438, 0.367], [10.677, 2.225, 2.15], [6.7, 3.001, 2.179], [3.855, 0.661, 6.246], [1.863, 3.962, 7.648], [0.832, 7.97, 3.667], [10.383, 8.325, 8.596], [7.971, 8.807, 4.182], [6.565, 1.267, 7.768], [2.306, 5.394, 9.923], [9.21, 1.105, 8.556], [8.286, 4.063, 4.005], [0.423, 6.023, 8.307], [4.957, 5.037, 1.134], [8.809, 6.104, 5.481], [5.837, 7.909, 1.181], [11.0, 5.282, 6.076], [2.48, 7.875, 8.806], [5.131, 1.695, 1.008], [7.188, 3.667, 10.478], [3.615, 10.115, 10.993], [4.428, 3.961, 3.642], [6.745, 7.869, 6.1], [2.265, 2.615, 4.855], [9.611, 8.162, 0.34], [6.188, 10.423, 5.649], [7.945, 9.559, 7.975], [9.719, 8.515, 6.08], [0.131, 10.777, 1.878], [3.764, 6.096, 7.281]], "Sc": [[7.517, 0.244, 9.258], [2.521, 1.987, 6.915], [8.589, 8.149, 9.632]], "Ta": [[8.214, 4.847, 9.371], [0.231, 3.896, 1.594], [7.34, 7.075, 4.383], [3.768, 6.756, 9.759], [1.042, 9.124, 8.723], [1.657, 10.34, 0.823], [5.613, 1.141, 6.234], [5.575, 3.479, 0.384], [10.013, 6.829, 6.896], [1.233, 9.124, 5.19], [9.872, 4.109, 4.953], [6.97, 0.983, 1.746], [9.794, 1.553, 6.89], [1.931, 5.864, 6.832], [5.334, 4.788, 7.3], [3.796, 1.098, 10.366], [5.509, 9.447, 10.984], [10.292, 0.758, 3.307], [7.996, 9.514, 6.092], [0.905, 4.394, 9.248], [4.932, 6.676, 2.207], [1.797, 7.592, 2.022], [9.461, 6.554, 1.227], [6.345, 3.902, 3.895], [2.546, 4.049, 3.81]]}}, "structure_relaxed_by_dft": {"cubic_cell_side_angstrom": 10.854, "positions_angstrom": {"Mg": [[4.618, 9.042, 5.019]], "O": [[2.605, 5.545, 5.424], [6.033, 2.122, 4.409], [5.812, 10.387, 1.74], [1.018, 9.819, 7.044], [7.163, 9.301, 10.386], [0.91, 3.341, 10.528], [0.326, 4.5, 3.59], [2.275, 9.314, 2.25], [0.605, 2.217, 7.481], [1.0, 7.279, 6.466], [8.66, 6.652, 2.876], [7.16, 4.267, 7.871], [5.375, 0.073, 9.713], [3.173, 6.96, 0.761], [10.392, 2.18, 4.724], [2.9, 1.067, 8.497], [8.246, 0.804, 3.048], [2.29, 1.165, 0.603], [7.746, 0.952, 0.281], [2.172, 3.999, 1.945], [2.728, 8.924, 5.058], [5.272, 7.443, 4.083], [0.82, 10.436, 9.756], [4.719, 2.985, 6.78], [0.281, 6.049, 1.418], [8.782, 3.087, 6.337], [6.132, 4.989, 5.431], [0.272, 10.517, 4.369], [9.457, 4.546, 0.441], [5.288, 5.018, 9.322], [6.428, 5.716, 2.856], [2.807, 6.469, 3.073], [8.668, 6.232, 8.238], [5.015, 7.846, 9.667], [9.769, 3.753, 8.785], [4.046, 2.942, 9.814], [8.93, 0.156, 5.855], [7.755, 6.187, 10.587], [1.103, 8.374, 0.228], [10.493, 2.401, 2.125], [6.473, 3.188, 1.922], [3.857, 0.571, 5.985], [2.283, 3.983, 7.379], [0.555, 7.823, 3.579], [10.268, 8.087, 8.522], [7.813, 8.706, 4.096], [6.572, 1.18, 7.565], [2.473, 5.168, 9.414], [9.105, 1.053, 8.52], [8.17, 3.961, 3.783], [0.468, 5.735, 8.322], [4.783, 5.237, 0.81], [8.798, 5.93, 5.362], [5.425, 7.902, 1.475], [10.79, 4.917, 6.203], [2.504, 7.596, 8.652], [5.031, 1.778, 0.798], [7.115, 3.304, 10.187], [3.457, 9.919, 10.805], [4.343, 4.452, 3.428], [7.008, 7.587, 6.173], [2.402, 2.824, 4.783], [9.407, 8.043, 0.351], [6.163, 10.198, 5.533], [7.873, 9.399, 7.932], [9.708, 8.342, 5.958], [10.791, 10.744, 1.763], [4.201, 6.124, 7.467]], "Sc": [[7.382, 0.215, 9.18], [2.622, 2.025, 6.722], [8.37, 7.992, 9.463]], "Ta": [[8.265, 4.635, 9.452], [0.38, 3.953, 1.41], [7.265, 6.953, 4.339], [3.883, 6.326, 9.908], [1.057, 8.932, 8.68], [1.484, 10.306, 0.757], [5.598, 1.148, 6.029], [5.413, 3.584, 0.079], [9.969, 6.591, 6.868], [0.931, 8.904, 5.15], [9.723, 4.064, 4.865], [6.774, 1.11, 1.751], [9.698, 1.58, 6.903], [2.276, 5.968, 7.253], [5.482, 4.633, 7.224], [3.72, 1.04, 10.135], [5.348, 9.269, 0.086], [10.103, 0.878, 3.27], [7.944, 9.328, 6.028], [0.846, 3.867, 8.736], [4.64, 6.501, 2.411], [1.593, 7.561, 1.938], [9.18, 6.43, 1.148], [6.241, 3.908, 3.714], [2.407, 4.398, 3.899]]}}, "run_times": ["melt and quench on the learned potential PET-MAD-S 1.6 (with VASP's single points, to correct its pressure), 6 runs (97 to 99 atoms): 4,675 to 6,058 s each on 4 vCPUs (Intel Xeon).", "r²SCAN+rVV10 relaxation in VASP, 6 runs (97 to 99 atoms): 393 to 3,714 s each on 16 vCPUs (AMD EPYC, Intel Xeon).", "r²SCAN response to a field in VASP, 4 runs (97 to 99 atoms): 1,212 to 2,740 s each on 16 vCPUs (AMD EPYC, Intel Xeon).", "r²SCAN+rVV10 force constants in VASP, 4 runs (97 to 99 atoms): 459 to 1,140 s each on 16 vCPUs (AMD EPYC).", "r²SCAN+rVV10 elastic constants in VASP, 6 runs (97 to 99 atoms): 741 to 1,025 s each on 16 vCPUs (AMD EPYC).", "HSE06 levels in VASP, 4 runs (97 to 99 atoms): 146 to 373 s each on 16 vCPUs (AMD EPYC, Intel Xeon).", "r²SCAN optical spectrum in VASP, 4 runs (97 to 99 atoms): 588 to 703 s each on 16 vCPUs (AMD EPYC, Intel Xeon).", "r²SCAN response to a field in VASP (again, by damped steps, as the Born charges had missed their sum rule) (97 atoms): 2,419 s on 16 vCPUs (AMD EPYC)."]}